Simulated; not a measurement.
{"formula": "Y2RhAl", "space_group": "P2_1/m", "property": "optical response and colour of a metal", "method": {"name": "r²SCAN", "program": "dft", "known_error": "In our tests on 21 metals, its reflectance near 633 nm missed the measured one by 4 percentage points in the median, but by 19 to 28 in copper, TiN and AuAl₂, and in an earlier test by 38 in VN."}, "notes": ["The spectrum is that of independent particles, without local fields or spin–orbit coupling. The free electrons' damping isn't calculated, but taken as 0.1 eV. The transitions between bands are smeared by 0.1 eV, and their lifetimes, which would smooth peaks and dips, are left out.", "A reflectance is a flat surface's at normal incidence, and the colour is that of its mirror reflection in daylight. They and ε are means over polarisations. The film is free-standing and has that mean ε, and the sunlight is AM1.5G. The sphere is far smaller than the wavelength, and a value for a range is a mean over photon energy.", "The lowest plasmon is taken as the first energy at which ε₁ rises through zero with an ε₂ under 2, or under 5 if that zero is sharp. The strongest peak of energy loss can lie far higher. Over 8 eV ε₁ often grazes zero, so the plasmon can be many eV wide, and another zero could have counted. Its energy hasn't been tested against measurement."], "values": {"unscreened_plasma_energy_of_free_electrons_eV": 3.12, "least_unscreened_plasma_energy_over_polarisations_eV": 2.52, "polarisation_of_plasmon_and_onset": "in the direction in which the crystal conducts best", "lowest_plasmon_eV": 13.37, "interband_onset_eV": null, "reflectance_percent": {"450 nm": 47, "550 nm": 55, "633 nm": 61, "650 nm": 62}, "permittivity_at_633_nm": {"ε1": -8.4, "ε2": 14}, "interband_ε2": {"0.5 eV": 67, "0.75 eV": 58, "1 eV": 46, "1.25 eV": 33, "1.5 eV": 27, "2 eV": 13, "3 eV": 9.7, "5 eV": 5.6}, "plasmonic_quality_−ε1/ε2_at_633_nm": 0.6, "colour_CIELAB": {"L*": 79, "a*": 2, "b*": 8, "C*": 9}, "sunlight_absorbed_by_an_opaque_piece_percent": 38, "daylight_through_a_10_nm_film_percent": 35, "width_of_hyperbolic_range_eV": 0.0, "absorption_of_a_small_sphere_in_water_um2_per_um3": {"400 to 700 nm": 22, "700 to 1350 nm": 4.9}, "mean_interband_ε2_from_800_to_2500_nm": 45}, "structure": {"cell": {"a": 6.101, "b": 3.761, "c": 8.61, "beta": 108.67}, "sites": [["Y", "2e", 0.1934, 0.25, 0.4049], ["Y", "2e", 0.7336, 0.25, 0.9466], ["Rh", "2e", 0.1198, 0.25, 0.791], ["Al", "2e", 0.6477, 0.25, 0.2854]], "relaxed_in": "r²SCAN", "starting_structure": "a calculated one from the Alexandria database"}, "ground_state": {"method": "r²SCAN", "program": "dft", "energy_above_hull_meV_per_atom": 70, "magnetic_order": "none"}, "notes_on_the_results": {"notes": ["The free electrons' plasma energy is 3.12 eV (4.0 along b, 2.6 nearly perpendicular to the ab plane and 2.5 at 8° from a). The plasmon is given for light polarised in the direction in which the crystal conducts best. With the transitions between bands, the lowest plasmon lies at 13.37 eV, where that polarisation's ε₁ rises through zero and ε₂, with the free electrons' part, is 0.68.", "Up to 8 eV, the mean ε₂ of the transitions between bands has a local peak of 6.0 at 6.4 eV. For light polarised in the direction in which the crystal conducts best, the ε₂ of the transitions between bands is already over 1 at 0.3 eV, the lowest energy that is looked at, so no onset is given. A clear window, in which it stays under 1 just above the plasmon, is looked for only where the plasmon lies under 5 eV.", "At 633 nm, by axis, ε is −15 + 20i along b, −7.5 + 11i at 4° from c and −3.0 + 11i nearly perpendicular to the bc plane. Depending on the polarisation, the reflectance runs from 50 to 70%, a contrast of 20 points.", "The absorption of a small sphere of it in water has no strong, clear peak between 0.5 and 5 eV, but rises to 83 μm² per μm³ by 5 eV. The sphere's plasmon needs ε₁ near −3.5 and a small ε₂.", "From 2.24 eV to 4.18 eV, ε₁ is negative for one polarisation and positive for another, and that is the widest of several such stretches. But to count as hyperbolic it has to be larger in size than ε₂ in both, and no such range is 0.05 eV wide. Within that stretch it comes nearest at 2.76 eV, where ε is −6.6 + 10i along b and 2.1 + 11i at 41° from a."]}, "run_times": {"this_property": ["r²SCAN single point with independent-particle optics (8 atoms, 324 k-points, 127 bands, k·p interpolation between the k-points): 2.3 min on 4 vCPUs (AMD EPYC)."]}}